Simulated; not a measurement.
{"formula": "Ba2ZnSi2O7", "space_group": "C2/c", "property": "the electronic and static permittivities, Born charges and optical vibrations at Γ", "method": {"name": "the dielectric response, starting from the crystal as relaxed in r²SCAN0", "program": "our DFT code", "run_in": "r²SCAN0", "as_run": ["Our DFT code calculated the response to a field and the vibrations at Γ by perturbation theory in r²SCAN0, for the relaxed crystal. The force constants come from a coarser k-mesh than usual, and are corrected by the change that r²SCAN shows between the two."], "by_quantity": ["birefringence: r²SCAN0, of the electrons alone, at long wavelengths; in size", "refractive index: r²SCAN0, of the electrons alone, at long wavelengths"], "in_general": "Perturbation theory gives the electronic permittivity and, except in most magnets, the Born charges. Where it can't take the ground state's functional, another stands in. Harmonic vibrations give the ions' part. Against measurements, r²SCAN's electronic permittivity was typically 5% off (HSE06's 2%), at worst 31% high or 66% low, and the top frequency 3%. Across 120 crystals, r²SCAN's static permittivity was typically 4% off below 20, and 21% above. Our DFT code gives the electrons' response and force constants. A repeat uses VASP. Our own scripts take slopes where runs give only forces or Berry phases, impose symmetry and sum rules, find the modes, and apply Gonze and Lee's formulas."}, "notes": ["Our DFT code calculated the response to a field and the vibrations at Γ by perturbation theory in r²SCAN0, for the relaxed crystal. The force constants come from a coarser k-mesh than usual, and are corrected by the change that r²SCAN shows between the two."], "structure": {"cell": {"a": 8.401, "b": 10.704, "c": 8.413, "beta": 110.98}, "sites": [["Ba", "8f", 0.2262, 0.0424, 0.4739], ["Zn", "4e", 0, 0.7416, 0.25], ["Si", "8f", 0.114, 0.2819, 0.1371], ["O", "4e", 0, 0.3328, 0.25], ["O", "8f", 0.0288, 0.3521, 0.9559], ["O", "8f", 0.1093, 0.133, 0.132], ["O", "8f", 0.1995, 0.1576, 0.7656]], "relaxed_in": "r²SCAN0", "starting_structure": "a measured one from the Crystallography Open Database"}, "values": {"electronic_permittivity": 2.8, "static_permittivity": 8.6, "refractive_index": 1.673, "birefringence": 0.021, "lowest_optical_vibration_at_Γ_in_cm⁻¹": 72, "highest_vibration_at_Γ_without_the_longitudinal_shift_in_cm⁻¹": 1013, "highest_vibration_at_Γ_with_the_longitudinal_shift_in_cm⁻¹": 1085}, "notes_on_the_results": {"notes": ["Electronic permittivity ε∞, with the ions held: 2.79 along b, and from 2.77 to 2.84 in the plane of a and c, with a mean of 2.80. Well below the gap and above the vibrations, the mean gives a refractive index of 1.673, and the birefringence is 0.021.", "Born charges in e, as means over directions, with their range over an element's sites: Ba +2.64, Zn +2.05, Si +2.99, O −1.96 to −1.87.", "Static permittivity, with the ions free and the cell held: 7.14 along b, and from 9.21 to 9.32 in the plane of a and c, with a mean of 8.56. Of the 5.76 that the ions add to the mean, 1.14 comes from the vibration at 174 cm⁻¹ (kinetic energy 70% O and 20% Zn), 0.82 from that at 119 cm⁻¹ (43% Ba, 24% Zn, 21% O and 12% Si) and 0.64 from that at 193 cm⁻¹ (48% O, 22% Si, 19% Zn and 12% Ba). The lowest vibration that adds 0.1 or more is at 90 cm⁻¹ (91% Ba), and adds 0.10. The polar vibrations' mean frequency, weighted by what each adds and taken over inverse squares, is 162 cm⁻¹.", "Optical vibrations at Γ, without the longitudinal shift, run from 72 to 1013 cm⁻¹, and number 69. The lowest one's kinetic energy is 46% O, 27% Zn and 17% Ba, and the highest one's 54% O and 46% Si. With the field that a long polar wave brings, the highest frequency in any direction is 1085 cm⁻¹."]}, "run_times": {"this_calculation": ["Our DFT code, r²SCAN0 DFPT Γ-point phonons with their ground state (24 atoms, 18 k-points): 25 min on 32 vCPUs (AMD EPYC).", "Our DFT code, r²SCAN DFPT Γ-point phonons with their ground state, 2 runs (24 atoms): 36 s (18 k-points) and 49 s (30 k-points) on 16 vCPUs.", "Our DFT code, r²SCAN0 single point (24 atoms, 8 k-points): 12 s on 16 vCPUs (AMD EPYC).", "Our DFT code, r²SCAN0 DFPT permittivity and Born charges with their ground state (24 atoms, 8 k-points): 4.3 min on 16 vCPUs (AMD EPYC).", "Together these used 15 vCPU-hours."]}}